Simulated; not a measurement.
{"formula": "CaSnWO6", "space_group": "P-31c", "property": "phonon spectrum", "method": {"name": "harmonic phonons by finite displacements in r²SCAN", "program": "The DFT code for the forces and phonopy 4.13 for the interpolation, with our own scripts for the force constants and sums", "known_error": "In our tests of r²SCAN on insulators without moments, the highest optical frequency at Γ, without any longitudinal shift, was typically 1.3% from the measured one (91 crystals) and the entropy at 298 K 1.2% (62), with nine in ten within about 6 and 4%, but one soft polar mode was 30% too low."}, "notes": ["The force constants are from frozen waves at 4 distinct wavevectors, on a superlattice that is at least 10 Å across.", "The LO–TO splitting is from Born charges and ε∞ found by perturbation theory with r²SCAN.", "The sums over the modes are given whether or not the crystal survives to each temperature, and leave out anharmonicity and thermal expansion.", "An instability between the calculated wavevectors could be missed, as could a weak one to a uniform strain.", "The Debye temperature is that of a Debye spectrum with the same mean frequency, and can lie far from the usual one, which rests on the sound waves.", "The dispersion's lines are in the reciprocal axes of the conventional cell, and run from Γ up to the wave that doubles the primitive cell. A point with * is interpolated, which is least sure for the lowest branches, and can make a real mode imaginary. At ζ = 0 the longitudinal modes have their shift for that direction.", "The values leave out spin–orbit coupling.", "The remaining notes are on the crystal's structure and ground state.", "In a wide-gap oxide of Ti, V, Nb, Ta, Mo or W, the gap in r²SCAN is typically 0 to 15% below the measured edge of absorption, by our tests."], "values": {"has_imaginary_modes": false, "highest_frequency_cm-1": 790, "optical_frequencies_at_gamma_cm-1": [65, 65, 72, 76, 93, 157, 157, 175, 181, 181, 189, 189, 212, 212, 254, 254, 254, 254, 258, 261, 272, 273, 273, 281, 281, 302, 330, 446, 446, 447, 447, 476, 476, 495, 495, 503, 520, 565, 567, 567, 572, 572, 610, 614, 616, 616, 623, 623, 693, 781, 783], "frequencies_at_zone_boundary_cm-1": {"M": [42, 61, 65, 77, 85, 100, 125, 148, 154, 159, 164, 166, 178, 191, 198, 198, 202, 216, 219, 242, 251, 262, 264, 280, 280, 294, 294, 302, 360, 378, 451, 454, 456, 463, 486, 489, 506, 515, 533, 535, 557, 571, 584, 585, 600, 607, 612, 621, 627, 658, 676, 687, 785, 786], "A": [42, 42, 42, 42, 63, 63, 80, 80, 173, 173, 173, 173, 197, 197, 197, 197, 240, 240, 253, 253, 253, 253, 271, 271, 278, 278, 278, 278, 320, 320, 446, 446, 446, 446, 486, 486, 486, 486, 523, 523, 570, 570, 570, 570, 612, 612, 620, 620, 620, 620, 695, 695, 782, 782], "L": [61, 61, 69, 69, 86, 86, 139, 139, 160, 160, 167, 167, 180, 180, 189, 189, 206, 206, 245, 245, 250, 250, 272, 272, 287, 287, 298, 298, 369, 369, 456, 456, 456, 456, 489, 489, 508, 508, 532, 532, 573, 573, 576, 576, 607, 607, 611, 611, 645, 645, 681, 681, 785, 785]}, "dispersion_cm-1": {"(ζ, 0, 0)": {"ζ = 0": [0, 0, 0, 65, 65, 72, 76, 93, 157, 165, 175, 181, 182, 189, 197, 212, 212, 254, 254, 254, 258, 261, 263, 272, 273, 281, 281, 303, 330, 347, 446, 447, 447, 449, 476, 495, 495, 503, 520, 564, 565, 567, 572, 572, 607, 610, 614, 616, 623, 623, 693, 725, 781, 783], "ζ = 1/4*": [36, 47, 61, 71, 81, 89, 99, 109, 162, 165, 167, 174, 176, 180, 194, 201, 212, 219, 244, 250, 259, 260, 265, 278, 283, 289, 289, 313, 352, 358, 449, 450, 456, 457, 474, 489, 505, 519, 531, 542, 551, 569, 571, 591, 599, 611, 612, 617, 625, 641, 681, 710, 781, 788], "ζ = 1/2": [42, 61, 65, 77, 85, 100, 125, 148, 154, 159, 164, 166, 178, 191, 198, 198, 202, 216, 219, 242, 251, 262, 264, 280, 280, 294, 294, 302, 360, 378, 451, 454, 456, 463, 486, 489, 506, 515, 533, 535, 557, 571, 584, 585, 600, 607, 612, 621, 627, 658, 676, 687, 785, 786]}, "(ζ, ζ, 0)": {"ζ = 0": [0, 0, 0, 65, 65, 72, 76, 93, 157, 165, 175, 181, 182, 189, 197, 212, 212, 254, 254, 254, 258, 261, 263, 272, 273, 281, 281, 303, 330, 347, 446, 447, 447, 449, 476, 495, 495, 503, 520, 564, 565, 567, 572, 572, 607, 610, 614, 616, 623, 623, 693, 725, 781, 783], "ζ = 1/3*": [67, 67, 88, 88, 90, 92, 128, 128, 149, 149, 171, 179, 179, 188, 192, 196, 196, 198, 237, 237, 252, 252, 273, 276, 292, 292, 302, 302, 364, 378, 441, 452, 480, 480, 491, 491, 492, 493, 527, 527, 561, 580, 580, 583, 601, 601, 609, 609, 652, 656, 679, 679, 786, 786], "ζ = 1/2": [42, 61, 65, 77, 85, 100, 125, 148, 154, 159, 164, 166, 178, 191, 198, 198, 202, 216, 219, 242, 251, 262, 264, 280, 280, 294, 294, 302, 360, 378, 451, 454, 456, 463, 486, 489, 506, 515, 533, 535, 557, 571, 584, 585, 600, 607, 612, 621, 627, 658, 676, 687, 785, 786]}, "(0, 0, ζ)": {"ζ = 0": [0, 0, 0, 65, 65, 72, 84, 93, 157, 157, 181, 181, 189, 189, 212, 212, 225, 254, 254, 254, 254, 258, 272, 273, 273, 274, 281, 281, 303, 330, 446, 446, 447, 447, 476, 476, 495, 495, 520, 526, 567, 567, 572, 572, 610, 614, 616, 616, 623, 623, 693, 698, 781, 783], "ζ = 1/4*": [22, 22, 34, 58, 58, 73, 83, 87, 162, 162, 181, 181, 189, 189, 208, 208, 229, 253, 253, 253, 254, 254, 269, 273, 275, 275, 280, 280, 309, 327, 446, 446, 447, 447, 479, 479, 492, 492, 521, 525, 568, 568, 572, 572, 611, 614, 617, 617, 622, 622, 694, 697, 782, 783], "ζ = 1/2": [42, 42, 42, 42, 63, 63, 80, 80, 173, 173, 173, 173, 197, 197, 197, 197, 240, 240, 253, 253, 253, 253, 271, 271, 278, 278, 278, 278, 320, 320, 446, 446, 446, 446, 486, 486, 486, 486, 523, 523, 570, 570, 570, 570, 612, 612, 620, 620, 620, 620, 695, 695, 782, 782]}}, "density_of_states": {"bin_width_cm-1": 40, "percent_of_modes": [1, 7, 5, 5, 11, 6, 10, 7, 1, 2, 0, 8, 7, 5, 7, 9, 3, 3, 0, 4]}, "mean_frequency_cm-1": 366, "mean_frequency_by_element_cm-1": {"Ca": 190, "Sn": 202, "W": 175, "O": 454}, "debye_temperature_of_the_mean_frequency_K": 701, "widest_gap_cm-1": 60, "branch_groups": [{"branches": 30, "range_cm-1": [0, 380], "kinetic_energy_percent": {"O": 44, "Ca": 20, "W": 18, "Sn": 18}}, {"branches": 22, "range_cm-1": [440, 725], "kinetic_energy_percent": {"O": 94}}, {"branches": 2, "range_cm-1": [781, 790], "kinetic_energy_percent": {"O": 99}}], "zero_point_energy_meV_per_atom": 68.0, "vibrational_free_energy_meV_per_atom": {"50 K": 68, "100 K": 66, "200 K": 56, "298 K": 39, "600 K": -48, "1000 K": -219}, "vibrational_entropy_J_per_K_mol_atoms": {"50 K": 1.7, "100 K": 5.4, "200 K": 13.2, "298 K": 19.9, "600 K": 34.7, "1000 K": 46.8}, "isochoric_heat_capacity_J_per_K_mol_atoms": {"50 K": 3.2, "100 K": 7.9, "200 K": 14.8, "298 K": 18.8, "600 K": 23.0, "1000 K": 24.2}, "isochoric_specific_heat_at_298_K_J_per_g_K": 0.385, "mean_on_site_force_constant_N_per_m": {"Ca": 96, "Sn": 436, "W": 583, "O": 226}, "rms_displacement_along_one_axis_at_298_K_Å": {"Ca": 0.092, "Sn": 0.078, "W": 0.077, "O": 0.09}, "rms_displacement_along_one_axis_at_0_K_Å": {"Ca": 0.05, "Sn": 0.034, "W": 0.03, "O": 0.056}, "rms_displacement_by_axis_at_298_K_Å": {"Ca": {"c": 0.082, "perpendicular to c": 0.096}, "Sn": {"c": 0.094, "perpendicular to c": 0.069}, "W": {"c": 0.095, "perpendicular to c": 0.067}, "O": {"c": 0.093, "perpendicular to c": 0.088}}}, "structure": {"cell": {"a": 5.296, "c": 9.887}, "sites": [["Ca", "2b", 0, 0, 0], ["Sn", "2c", "1/3", "2/3", 0.25], ["W", "2d", "2/3", "1/3", 0.25], ["O", "12i", 0.0189, 0.3803, 0.6408]], "relaxed_in": "r²SCAN", "starting_structure": "a calculated one from the Alexandria database"}, "ground_state": {"method": "r²SCAN", "program": "dft", "energy_above_hull_meV_per_atom": 135, "magnetic_order": "none"}, "notes_on_the_results": {"notes": ["The optical frequencies at Γ are without the shift of the longitudinal modes, which takes none above the highest.", "The zone's boundary is listed only where a wave doubles the cell. The softest mode there has 60% of its kinetic energy on W and 21% on Ca. Ca moves furthest."]}, "run_times": {"this_property": ["r²SCAN single point (18 atoms, 96 k-points): 33 s on 4 vCPUs (Intel Xeon).", "r²SCAN single point, 47 runs: from 7 s (18 atoms, 96 k-points) to 54 s (36 atoms, 48 k-points) on 16 vCPUs, summing to 21 min.", "r²SCAN DFPT permittivity and Born charges with their ground state (18 atoms, 48 k-points, further k-points of its own for the field's response): 19 s on 16 vCPUs (Intel Xeon).", "phonopy, phonon spectrum and thermal properties from given force constants (18 atoms): 4 s on 4 vCPUs (AMD EPYC).", "phonopy, phonon density of states from given force constants (18 atoms): 2 s on 4 vCPUs (AMD EPYC).", "phonopy, phonon dispersion from given force constants (18 atoms): 1 s on 4 vCPUs (AMD EPYC).", "Together these used 5.7 vCPU-hours."]}}